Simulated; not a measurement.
{"title": "BH₂* → BH* + H*, at the two atoms of one dimer (Si–BH₂ and Si–H) on Si(001)-2×1, with one P atom in the nearest like top site that isn't bonded to the site", "sort": "decomposition of an adsorbed fragment", "process": "epitaxy on Si from the vapour, or its doping, pretreatment or contamination", "equation": "BH₂* → BH* + H*", "surface": "Si(001)-2×1, with one P atom in the nearest like top site that isn't bonded to the site: rows of dimers, eight to a cell. It is clean but for the reacting site. The site is the two atoms of one dimer (Si and Si), of which the first bears BH₂ and the second H. In the equation, * marks a group on the surface.", "series": [{"series": "decomposition of an adsorbed fragment, as a guest atom changes (reaction: BH₂* → BH* + H*; crystal: Si; face: (001)-2×1; cover of the other sites: none; other atom's group: H; at the two atoms of one dimer (Si–BH₂ and Si–H))", "what_changes": "a guest atom", "here": "with one P atom in the nearest like top site that isn't bonded to the site"}, {"series": "decomposition of an adsorbed fragment, as the reaction changes (crystal: Si; face: (001)-2×1; cover of the other sites: none; site: the two atoms of one dimer; other atom's group: H; a guest atom: with one P atom in the nearest like top site that isn't bonded to the site)", "what_changes": "the reaction", "here": "BH₂* → BH* + H*, at the two atoms of one dimer (Si–BH₂ and Si–H)"}], "method": {"slab": "The slab has 7 atomic layers, and was built at the bulk's r²SCAN+rVV10 lattice constants. Its lowest two layers are held, as is the underside's ending of H. The top's reconstruction and cover were chosen, and weren't tested against others. For this record DFT relaxed all but the 64 held atoms of the slab's 148 (BSi₁₁₁PH₃₅), in a periodic cell of 15.37 by 15.37 Å at 90° (2.36 nm²) that is 22.5 Å high.", "dft": "Plane-wave PAW DFT in our DFT code, with a cutoff of 510 eV (around which the plane waves fade out), the single k-point (0.25, 0.25), Gaussian smearing of 0.02 eV and a dipole correction. Structures were converged on r²SCAN+rVV10's own forces, to 0.03 eV/Å unless a doubt says otherwise, by our optimiser, in which a learned potential only chooses the next point. Each energy is then a single point with a search for lower electronic states, magnetic ones included. The values in HSE06-D3(BJ), rev-vdW-DF2 and RPBE are such single points on r²SCAN+rVV10's structures, and not those methods' own minima or saddles. RPBE has no dispersion term, so can put a state that dispersion binds, as it does a large adsorbed molecule, far too high.", "search": "Paths were searched with the potential PET-MAD (PET-MAD-S 1.6, learned from r²SCAN without spin), with D3(BJ) added. From 13 choices of reacting atoms it relaxed 104 poses with the bonds half made, tried to climb from 16 of them to saddles, and drove the bonds from 10 other starts, and found 3 paths, repeats included. The choices were of these sorts: the group's H moves to a surface P atom that is two bonds from its site, and its B atom bonds to a surface Si atom that is bonded to its site; the group's H moves to a surface P atom that is two bonds from its site, and its B atom bonds to a surface Si atom that is two bonds from its site; the group's H moves to a surface P atom that is two bonds from its site, and its B atom bonds to a surface Si atom that is three or more bonds from its site; the group's H moves to a surface Si atom that is two bonds from its site, and its B atom bonds to a surface Si atom that is bonded to its site; the group's H moves to a surface Si atom that is two bonds from its site, and its B atom bonds to a surface P atom that is two bonds from its site; the group's H moves to a surface Si atom that is two bonds from its site, and its B atom bonds to a surface Si atom that is three or more bonds from its site; the group's H moves to a surface Si atom that is three or more bonds from its site, and its B atom bonds to a surface Si atom that is bonded to its site; the group's H moves to a surface Si atom that is three or more bonds from its site, and its B atom bonds to a surface P atom that is two bonds from its site; and 2 more. One of the lowest paths was then tried in DFT. Each saddle has a negative curvature in DFT, and was followed down on both sides. A lower path, or another reaction altogether, may exist.", "zero_point_terms": "They are harmonic, from the vibrations of 12 atoms at and around the reacting bonds, with all the others held. Each is for r²SCAN+rVV10's own states, and needn't suit a method whose value is between others.", "warnings": "The optimiser's points go through the program's interface for dynamics, which can warn of a trajectory's energy whenever the search jumps to an unrelated structure. A real change of electronic state at a given structure shows against its single point, and is then listed as a doubt."}, "known_errors": ["This sort of step missed our check against measurements. Against a barrier that we estimated from the measured lifetime of SiH₃ on Si(001) and an assumed prefactor, with zero-point terms added and the lowest of our mechanisms, r²SCAN+rVV10 was 0.34 eV too low (36% of its size). On the same structures the error was 0.34 eV (37%) in HSE06-D3(BJ), 0.53 eV (56%) in rev-vdW-DF2, 0.40 eV (43%) in RPBE.", "In 94 random steps of this kind, a second search with two to four times the tries found a path more than 0.1 eV lower, or one with no barrier, in 6, where barriers averaged 1.0 eV. Six slower ones hadn't ended, and neither search can find a mechanism that wasn't among its routes.", "On our structures, mostly of non-metals, VASP's single points repeated 133 of r²SCAN+rVV10's barriers to 0.008 eV on average (1% of their mean size), and 159 reaction energies to 0.012 eV (1%). A finer k-mesh moved such values by under 0.01 eV on average (under 1%), and by 0.17 eV at most.", "Energies are electronic ones, extrapolated to no smearing, with no zero-point, thermal or entropy terms and no spin–orbit coupling. They hold for this slab and coverage, and the slab's size wasn't varied for this case."], "doubts": ["Some of these results are doubtful; see the notes after them."], "reacting_bonds": {"site_and_mechanism": "the group's H moves to a surface Si atom that is three or more bonds from its site, and its B atom bonds to a surface Si atom that is two bonds from its site", "bonds_to_form": ["H147–Si10", "B146–Si15"], "bonds_to_break": ["B146–H147"]}, "outcome": "One saddle was found on the path.", "values": [{"quantity": "barrier"}, {"quantity": "reverse barrier"}, {"quantity": "reaction energy", "definition": "The energy of the path's end less that of the surface before the step. It's negative where the step releases energy. The product is the minimum in which this path ends, and may not be the lowest.", "eV": {"r²SCAN+rVV10": -0.58, "HSE06-D3(BJ)": -0.42, "rev-vdW-DF2": -0.23, "RPBE": -0.23}, "agreement": "The slab's 3 methods with dispersion agree on the sign, and span 0.35 eV, or 60% of r²SCAN+rVV10's value. RPBE, without dispersion, has the same sign as r²SCAN+rVV10.", "zero_point_term_to_add_eV": {"r²SCAN+rVV10": 0.01}}, {"quantity": "reaction energy to the lowest product found", "definition": "The same equation's energy, to the lowest product of a separate search over sites and conformers, which was built by rule and relaxed by DFT. No path to that product was calculated. This case's series take this value. Its route or site, before it relaxed: the group's B atom bridges to a Si atom of the next dimer along the row, and what it loses takes that dimer's other atom. In it Si15 is bonded to B146, Si16, Si27 and Si31; Si16 is bonded to H147, Si28, Si32 and Si15; B146 is bonded to H148, Si15, Si11 and Si27; H147 is bonded to Si16.", "eV": {"r²SCAN+rVV10": -0.75, "HSE06-D3(BJ)": -0.67, "rev-vdW-DF2": -0.6, "RPBE": -0.61}, "agreement": "The slab's 3 methods with dispersion agree on the sign, and span 0.15 eV, or 20% of r²SCAN+rVV10's value. RPBE, without dispersion, has the same sign as r²SCAN+rVV10."}], "notes": ["HSE06-D3(BJ)'s values are less sure, since the program warned of the surface before the step, the saddle and the path's end (dispersion reference change)."], "states": {"about": "All of these are r²SCAN+rVV10's, unless a key names another method. An atom's number is its place in the cell, and a bonded neighbour is any atom within about 1.3 times the sum of the covalent radii, which at a saddle can be a mere contact. Energies count from the surface before the step, with any arriving gas far away. An imaginary wavenumber is from DFT's curvature along a direction that the optimiser's model gave, so its size is a lower limit. Stiff vibrations are the harmonic ones above 1300 cm⁻¹, of the atoms around the reacting bonds alone. Bader's charges are left out where their basins were doubtful, and on a slab with covalent bonds between like atoms, where their signs can mislead. Löwdin's are on another scale, and are too positive by the electrons that their orbitals miss, as their mean shows. Atoms' moments are Hirshfeld's. A slab's gap and edges are those of the whole thin slab at its k-points, surface states and underside included, so they aren't the material's own. Those points omit Γ, so they can overstate even the slab's gap, and serve only to compare states. The dipole is the whole cell's, and is positive where its positive end is on top.", "in_order": [{"state": "the surface before the step", "is": "a minimum", "energy_eV": 0.0, "lengths_Å": {"H147–Si10": 4.34, "B146–Si15": 2.34, "B146–H147": 1.2}, "stiff_vibrations_per_cm": [2348, 2591], "bonded_neighbours_Å": {"Si10": "Si22 2.33, Si26 2.33, Si9 2.34", "Si15": "B146 2.34, Si16 2.38, Si27 2.38, Si31 2.41", "B146": "H147 1.20, H148 1.23, Si11 2.02, Si27 2.13, Si15 2.34", "H147": "B146 1.20"}, "loewdin_charges_e": {"Si10": 0.24, "Si15": 0.36, "B146": -0.55, "H147": 0.09, "mean of all atoms": 0.04}, "moments_muB": {"cell": 1.0, "Si8": 0.57}, "gap_eV": {"r²SCAN+rVV10": 0.58, "HSE06-D3(BJ)": 0.95}, "band_edges_from_the_vacuum_eV": {"r²SCAN+rVV10": {"highest_filled": -5.29, "lowest_empty": -4.71}, "HSE06-D3(BJ)": {"highest_filled": -5.46, "lowest_empty": -4.51}}, "dipole_e_Å": -0.33}, {"state": "the path's start", "is": "a minimum", "energy_eV": 0.16, "lengths_Å": {"H147–Si10": 3.95, "B146–Si15": 2.34, "B146–H147": 1.2}}, {"state": "the saddle", "is": "a saddle", "energy_eV": 1.72, "lengths_Å": {"H147–Si10": 1.67, "B146–Si15": 3.68, "B146–H147": 1.88}, "angles_deg": {"B146–H147–Si10": 150, "H147–B146–Si15": 137}, "imaginary_wavenumber_per_cm": 1036, "stiff_vibrations_per_cm": [2647], "bonded_neighbours_Å": {"Si10": "H147 1.67, Si26 2.33, Si22 2.34, Si9 2.53", "Si15": "Si16 2.33, Si31 2.34, Si27 2.35", "B146": "H148 1.19, Si11 1.92, Si27 2.28", "H147": "Si10 1.67"}, "loewdin_charges_e": {"Si10": 0.14, "Si15": 0.24, "B146": -0.36, "H147": -0.02, "mean of all atoms": 0.04}, "moments_muB": {"cell": -1.0, "Si9": -0.61, "Si8": 0.57, "B146": -0.31, "Si10": -0.25}, "gap_eV": {"r²SCAN+rVV10": 0.53, "HSE06-D3(BJ)": 0.79}, "dipole_e_Å": -0.25}, {"state": "the path's end", "is": "a minimum", "energy_eV": -0.58, "lengths_Å": {"H147–Si10": 1.49, "B146–Si15": 2.0, "B146–H147": 4.39}, "stiff_vibrations_per_cm": [2167, 2556], "bonded_neighbours_Å": {"Si10": "H147 1.49, Si22 2.36, Si26 2.36, Si9 2.40", "Si15": "B146 2.00, Si16 2.37, Si31 2.44, Si27 2.44", "B146": "H148 1.20, Si15 2.00, Si11 2.01, Si27 2.13", "H147": "Si10 1.49"}, "loewdin_charges_e": {"Si10": 0.17, "Si15": 0.24, "B146": -0.55, "H147": -0.04, "mean of all atoms": 0.04}, "moments_muB": {"cell": 1.0, "Si9": 0.58, "Si8": 0.56, "Si16": -0.56}, "gap_eV": {"r²SCAN+rVV10": 0.69, "HSE06-D3(BJ)": 1.02}, "dipole_e_Å": -0.24}]}, "structures": {"about": "Positions in Å of the reacting groups and the atoms that hold them, with the vacuum along +z. The slab is periodic in its plane, so two bonded atoms may be printed a cell apart. The minima and saddles are r²SCAN+rVV10's.", "the path's start": "Si9 0.82 7.69 14.94; Si10 3.21 7.69 14.90; Si11 8.49 7.74 14.98; Si15 8.67 11.39 14.72; Si16 10.98 11.48 15.30; Si22 3.75 5.69 13.80; Si26 3.76 9.68 13.81; Si27 7.80 9.54 13.51; Si31 7.78 13.47 13.88; B146 7.68 9.48 15.63; H147 6.51 9.62 15.85; H148 8.48 10.10 16.32", "the saddle": "Si9 1.08 7.72 15.04; Si10 3.61 7.75 14.88; Si11 8.30 7.50 15.02; Si15 8.66 11.56 14.54; Si16 10.87 11.50 15.27; Si22 3.80 5.71 13.76; Si26 3.74 9.74 13.67; Si27 7.64 9.58 13.79; Si31 7.77 13.60 13.82; B146 6.84 8.57 15.67; H147 5.06 7.97 15.67; H148 6.65 9.45 16.46", "the path's end": "Si9 0.83 7.69 14.95; Si10 3.23 7.69 14.97; Si11 8.45 7.84 15.04; Si15 8.43 11.32 15.05; Si16 10.79 11.46 14.91; Si22 3.73 5.71 13.80; Si26 3.76 9.67 13.79; Si27 7.78 9.57 13.47; Si31 7.77 13.38 13.93; B146 7.61 9.57 15.60; H147 3.71 7.70 16.38; H148 6.42 9.58 15.79"}, "notes_on_the_results": {"doubts": ["As relaxed, the surface differs from the surface as it was built and described: it has gained 1 Si–B bond.", "In at least one state a bare dimer is flat, with opposed spins, where the clean face's are buckled. ", "The program warned of the lowest product in HSE06-D3(BJ) (dispersion reference change).", "The single point of the path's start has a force of 0.39 eV/Å, where the run that made its structure had 0.02.", "The program warned of the electronic state or energy of the saddle (changed order)."]}, "run_times": ["relaxations with the learned potential PET-MAD and D3(BJ) (148 atoms): 106 s on 8 vCPUs (AMD EPYC).", "r²SCAN+rVV10 relaxation in our DFT code, with the learned potential PET-MAD choosing the steps, 14 runs (148 to 150 atoms): 179 to 1,930 s each on 16 vCPUs (AMD EPYC, Intel Xeon).", "r²SCAN+rVV10 single point in our DFT code, with a search for lower electronic states, 16 runs (148 atoms): 114 to 510 s each on 16 vCPUs (AMD EPYC).", "search for the step's paths with the learned potential PET-MAD and D3(BJ) (148 atoms): 2,379 s on 16 vCPUs (Intel Xeon).", "r²SCAN+rVV10 search for saddles and their ends in our DFT code, with the learned potential PET-MAD choosing the steps (148 atoms): 1,810 s on 16 vCPUs (AMD EPYC).", "rev-vdW-DF2 single point in our DFT code, with a search for lower electronic states, 2 runs (148 atoms): 85 to 106 s each on 16 vCPUs (AMD EPYC).", "RPBE single point in our DFT code, with a search for lower electronic states, 2 runs (148 atoms): 80 to 90 s each on 16 vCPUs (AMD EPYC).", "HSE06-D3(BJ) single point in our DFT code, with a search for lower electronic states (148 atoms): 20 s on one H200.", "rev-vdW-DF2 single points on 2 structures in our DFT code, with a search for lower electronic states (148 atoms): 433 s on 16 vCPUs (AMD EPYC).", "RPBE single points on 2 structures in our DFT code, with a search for lower electronic states (148 atoms): 317 s on 16 vCPUs (AMD EPYC).", "HSE06-D3(BJ) single points on 2 structures in our DFT code, with a search for lower electronic states (148 atoms): 54 s on one H200.", "r²SCAN+rVV10 force constants by finite differences in our DFT code, 3 runs (148 atoms): 1,683 to 1,920 s each on 16 vCPUs (AMD EPYC).", "search for the lowest product with the learned potential PET-MAD and D3(BJ) (148 atoms): 806 s on 16 vCPUs (AMD EPYC).", "HSE06-D3(BJ) single point in our DFT code, with a search for lower electronic states (148 atoms): 1,253 s on 16 vCPUs (Intel Xeon)."]}